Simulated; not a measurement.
{"formula": "Ba3PdBi2", "space_group": "Pnma", "property": "effective masses", "method": {"name": "r²SCAN+rVV10 without spin–orbit coupling or phonons, as the bare bands' conductivity masses, averaged over each edge's carriers at 300 K", "program": "The DFT code and BoltzTraP2 26.3.1", "known_error": "Without spin–orbit coupling, masses in compounds of Tl, Pb, Bi, Po or At can be far off, and in our tests on two lead chalcogenides were about four times the measured ones or more."}, "notes": ["A carrier's mass is the harmonic mean over directions.", "The distance to the next band is the least at one k-point, among the states within 0.1 eV of the edge.", "Spin–orbit coupling on its heavy atoms can change the masses markedly.", "Coordinates of k are in the reciprocal axes of the conventional cell.", "The remaining notes are on the crystal's structure and ground state.", "The ground state's band edges weren't searched for again with spin–orbit coupling, so its gap with that may be too wide. The ground state's two gaps alone don't show whether spin–orbit coupling has inverted the bands.", "Without spin–orbit coupling, the gap in r²SCAN+rVV10 of a compound of Pb, Bi or Po can be far wider than the real one, as it is in PbTe and Bi₂Te₃.", "With spin–orbit coupling a gap in r²SCAN+rVV10 is usually too narrow, unless the bands are inverted, so it needn't be nearer the real one than the gap without."], "caution": "Some of these results are doubtful; see the notes after them.", "values": {"electron_mass_mₑ": 0.52, "electron_masses_by_direction_mₑ": {"along c": 0.43, "along b": 0.47, "along a": 0.77}, "electron_density_of_states_mass_mₑ": 0.66, "effective_density_of_conduction_states_at_300_K_per_cm3": 1.3e+19, "conduction_bottom_at": "near k = (0, 0, 0.11)", "distance_to_the_next_conduction_band_eV": 0.0, "hole_mass_mₑ": 0.5, "hole_masses_by_direction_mₑ": {"along b": 0.19, "along c": 2.4, "along a": 2.5}, "hole_density_of_states_mass_mₑ": 1.7, "effective_density_of_valence_states_at_300_K_per_cm3": 5.6e+19, "valence_top_at": "near k = (0, 0, 0.33)", "distance_to_the_next_valence_band_eV": 0.0}, "structure": {"cell": {"a": 13.726, "b": 4.988, "c": 13.078}, "sites": [["Ba", "4c", 0.0543, 0.25, 0.1221], ["Ba", "4c", 0.2281, 0.25, 0.7978], ["Ba", "4c", 0.3854, 0.25, 0.0499], ["Pd", "4c", 0.1208, 0.25, 0.364], ["Bi", "4c", 0.2978, 0.25, 0.4905], ["Bi", "4c", 0.4833, 0.25, 0.8062]], "relaxed_in": "r²SCAN+rVV10", "starting_structure": "a calculated one from the Alexandria database"}, "ground_state": {"method": "r²SCAN+rVV10", "program": "dft", "energy_above_hull_meV_per_atom": 4, "magnetic_order": "none"}, "notes_on_the_results": {"notes": ["Spin–orbit coupling may invert these bands, which would make these masses false."]}, "run_times": {"this_property": ["r²SCAN+rVV10 single point with band energies, 7 runs (24 atoms, 32 k-points): from 20 s (bands at 2 k-points) to 2.8 min (bands at 320 k-points) on 16 vCPUs (Intel Xeon), summing to 12 min.", "BoltzTraP2, band interpolation and Boltzmann transport (24 atoms, 12 bands, 478 irreducible k-points): 13 s on 4 vCPUs (Intel Xeon).", "Together these used 3.1 vCPU-hours."]}}